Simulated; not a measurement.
{"formula": "LaIr2B2", "space_group": "Fddd", "property": "Bader charges", "method": {"name": "r²SCAN, with Bader's analysis of the density", "program": "our DFT code", "known_error": "In our tests on over 100 crystals, our DFT code's and VASP's mean charges of an element differed by 0.01 e in the median, and by about 0.3 e at most, in perchlorates, where our DFT code's match a calculation with all the electrons."}, "notes": ["A Bader charge is not an oxidation state: in a salt it's usually smaller, and in an alloy it also counts how the atoms share the space.", "Our own script averages the atoms' charges, and gives any maximum of the density on a bond between two like atoms of a non-metal or metalloid to those atoms.", "Electrons between the atoms, as in an electride, count as an atom's unless the density has a maximum there.", "The values leave out spin–orbit coupling."], "values": {"mean_charges_e": {"La": 1.65, "Ir": -0.85, "B": 0.03}, "mean_basin_volumes_Å3": {"La": 20.1, "Ir": 19.6, "B": 8.6}}, "structure": {"origin_choice": 2, "cell": {"a": 6.139, "b": 9.424, "c": 10.602}, "sites": [["La", "8a", 0.125, 0.125, 0.125], ["Ir", "16g", 0.125, 0.125, 0.494], ["B", "16f", 0.125, 0.448, 0.125]], "relaxed_in": "r²SCAN", "starting_structure": "a calculated one from the Open Quantum Materials Database"}, "ground_state": {"method": "r²SCAN", "program": "our DFT code", "energy_above_hull_meV_per_atom": 0, "magnetic_order": "none"}, "run_times": {"this_property": ["Our DFT code, r²SCAN single point with Bader charges (10 atoms, 576 k-points): 39 s on 4 vCPUs (Intel Xeon)."]}}